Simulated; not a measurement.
{"formula": "U3Si", "space_group": "I4/mcm", "property": "relaxed structure and ground state", "method": {"name": "BLYP", "program": "dft", "in_general": "The crystal is relaxed with density functional theory in a plane-wave PAW code, using BLYP, a GGA functional, with spin. DFT starts from a learned potential's guess (PET-MAD or PET-OMat) where that lies near the starting structure, and from the starting structure too where the guess goes far. A few collinear magnetic orders are tried wherever a moment survives, and the relaxation keeps the starting symmetry unless such an order lowers it. All this is at 0 K, for perfectly ordered crystals, without zero-point energy, spin–orbit coupling, a Hubbard U or long-range dispersion forces.", "caveats": ["Spin–orbit coupling, which is left out, splits the 5f bands of uranium, and DFT can miss strong correlation in them, so the real states at the Fermi level may be quite different."]}, "notes": ["Uranium has no stable isotope, so this crystal is radioactive."], "structure": {"cell": {"a": 6.186, "c": 8.734}, "sites": [["U", "4b", 0, 0.5, 0.25], ["U", "8h", 0.2247, 0.7247, 0], ["Si", "4a", 0, 0, 0.25]], "relaxed_in": "BLYP", "starting_structure": "a measured one from the Crystallography Open Database", "before_relaxation": {"space_group": "I4/mcm", "cell": {"a": 6.033, "c": 8.69}, "sites": [["U", "4b", 0, 0.5, 0.25], ["U", "8h", 0.226, 0.726, 0], ["Si", "4a", 0, 0, 0.25]]}}, "values": {"volume_Å3_per_atom": 20.89, "density_g_per_cm3": 14.75, "formation_energy_eV_per_atom": -0.181, "band_gap_eV": 0.0, "magnetic_order": "none"}, "measured": ["Measured at an unlisted temperature: a = 6.033 Å and c = 8.690 Å (Kimmel and Nadiv, Acta Crystallographica B 31, 1351, 1975; COD 2106537). The relaxed volume is 5.7% larger. In the measured cell, the relaxed fractional coordinates put every atom within 0.02 Å of its measured place."], "notes_on_the_results": {"notes": ["Relaxed U₃Si: space group I4/mcm, 8 atoms in the primitive cell, 20.89 Å³ per atom, 14.75 g/cm³", "Neighbours: U1 has 8 U (4 at 2.94 and 4 at 3.25 Å) and 4 Si at 3.09 Å [cuboctahedron]. U2 has 8 U (2 at 2.94, 4 at 3.11 and 2 at 3.25 Å) and 4 Si at 3.10 Å [cuboctahedron]. Si has 12 U (4 at 3.09 and 8 at 3.10 Å) [cuboctahedron].", "Formation energy: −0.181 eV per atom, from α-U (space group Cmcm) and Si (space group Fd-3m).", "Magnetism: no moments. No lower state came from starting with parallel or opposed spins.", "Band gap (BLYP): none, so it is a metal. The density of states at the Fermi level, averaged over about 0.1 eV, is 2.45 per eV per atom. Spin–orbit coupling, which is left out, splits the 5f bands of uranium, and DFT can miss strong correlation in them, so the real states at the Fermi level may be quite different."]}, "run_times": {"this_calculation": ["BLYP single point, 12 runs: from 4 s (8 atoms, 192 k-points, light settings) to 6.7 min (16 atoms, 96 k-points, spin-polarised, light settings) on 4 vCPUs, summing to 20 min.", "BLYP relaxation (8 atoms, 7×7×7 k-mesh, 7 steps): 63 s on 4 vCPUs (Intel Xeon).", "BLYP single point with band energies (8 atoms, 7×7×7 k-mesh, bands at 145 k-points): 17 s on 4 vCPUs (AMD EPYC).", "Together these used 86 vCPU-minutes."]}}